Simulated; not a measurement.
{"formula": "Sr5Te4S", "space_group": "I4/mmm", "property": "Seebeck coefficient against doping and temperature", "of": {"carriers": "holes"}, "method": {"name": "Boltzmann equation at a constant relaxation time, on HSE06's bands with spin–orbit coupling, as our own script fitted them to its levels and r²SCAN's", "program": "The DFT code and BoltzTraP2 26.3.1", "known_error": "In our only tests with gaps over 1 eV in r²SCAN, on three oxides and TiCoSb, whose gaps reach 2.2 eV, it fell short of all 14 measured coefficients, typically by a third. Our checks add no k-points between the lines that a note describes, so a value can occasionally be off by several times what they show, above all where many bands cross near an edge, as in a supercell."}, "notes": ["Each mass is that of one parabolic band with as many holes and the same conductivity or Seebeck coefficient.", "The values without an axis are for grains of all orientations side by side.", "While one sign of carrier conducts, the coefficient depends on how the relaxation time changes with energy, and not on its length. The second set of values has scattering in proportion to the density of states, which in doped crystals missed measurements by more, nearly always falling short, and sometimes had the wrong sign.", "Doping only moves the Fermi level in the static crystal's bands, which is crude at 10²¹ per cm³. Phonon drag and polarons are left out, and whether the crystal can be so doped or so heated isn't calculated.", "The remaining notes are on the crystal's structure and ground state.", "The gap in r²SCAN+rVV10 is typically 20 to 30% too narrow, by our tests.", "With spin–orbit coupling a gap in r²SCAN+rVV10 is usually too narrow, so it needn't be nearer the real one than the gap without."], "structure": {"cell": {"a": 4.643, "c": 32.65}, "sites": [["Sr", "2a", 0, 0, 0], ["Sr", "4e", 0, 0, 0.2001], ["Sr", "4e", 0, 0, 0.407], ["Te", "4e", 0, 0, 0.0985], ["Te", "4e", 0, 0, 0.3025], ["S", "2b", 0, 0, 0.5]], "relaxed_in": "r²SCAN+rVV10", "starting_structure": "a calculated one from the Alexandria database"}, "values": {"net_doping_per_cm3": [1e+18, 1e+19, 1e+20, 1e+21], "seebeck_coefficient_microvolt_per_K": {"300 K": [408, 217, 76, 27], "600 K": [509, 314, 146, 51], "900 K": [577, 381, 200, 75]}, "seebeck_coefficient_with_scattering_by_density_of_states_microvolt_per_K": {"300 K": [352, 166, 29, 11], "600 K": [444, 249, 80, 16], "900 K": [502, 305, 125, 23]}, "seebeck_coefficient_by_axis_microvolt_per_K": {"a": {"300 K": [408, 217, 69, 29], "600 K": [505, 310, 141, 55], "900 K": [574, 378, 199, 79]}, "c": {"300 K": [402, 225, 159, 1], "600 K": [572, 379, 194, 12], "900 K": [613, 415, 216, 35]}}, "conductivity_over_relaxation_time_1e18_per_ohm_m_s": {"300 K": [0.059, 0.56, 4.2, 27], "600 K": [0.046, 0.45, 3.9, 26], "900 K": [0.039, 0.38, 3.5, 25]}, "conductivity_over_relaxation_time_by_axis_1e18_per_ohm_m_s": {"a": {"300 K": [0.084, 0.81, 5.8, 37], "600 K": [0.065, 0.63, 5.3, 36], "900 K": [0.053, 0.53, 4.7, 34]}, "c": {"300 K": [0.0084, 0.075, 0.91, 5.8], "600 K": [0.009, 0.091, 1.1, 5.8], "900 K": [0.0097, 0.098, 1.0, 5.6]}}, "undoped_seebeck_coefficient_microvolt_per_K": {"900 K": -436}, "undoped_seebeck_coefficient_with_scattering_by_density_of_states_microvolt_per_K": {"900 K": -158}, "undoped_seebeck_coefficient_by_axis_microvolt_per_K": {"a": {"900 K": -279}, "c": {"900 K": -1037}}, "undoped_conductivity_over_relaxation_time_1e18_per_ohm_m_s": {"900 K": 9e-06}, "undoped_conductivity_over_relaxation_time_by_axis_1e18_per_ohm_m_s": {"a": {"900 K": 1.1e-05}, "c": {"900 K": 5.6e-06}}, "undoped_carriers_of_each_sign_per_cm3": {"900 K": 81000000000000.0}, "fermi_level_below_the_valence_band_top_eV": {"300 K": [-0.06, 0.01, 0.12, 0.42], "600 K": [-0.18, -0.06, 0.1, 0.41], "900 K": [-0.33, -0.15, 0.06, 0.39]}, "conductivity_mass_in_electron_masses": {"300 K": [0.48, 0.5, 0.67, 1.1], "600 K": [0.61, 0.62, 0.73, 1.1], "900 K": [0.72, 0.73, 0.8, 1.1]}, "seebeck_mass_in_electron_masses": {"300 K": [0.51, 0.52, 0.57, 0.9], "600 K": [0.56, 0.57, 0.63, 0.87], "900 K": [0.64, 0.64, 0.69, 0.87]}, "highest_power_factor_over_relaxation_time_1e10_W_per_m_K2_s": {"300 K": 2.9, "600 K": 8.6, "900 K": 16}, "doping_at_that_power_factor_per_cm3": {"300 K": 2e+19, "600 K": 3e+20, "900 K": 4e+20}, "seebeck_coefficient_at_that_power_factor_microvolt_per_K": {"300 K": 157, "600 K": 96, "900 K": 122}, "with_a_coefficient_of_at_least_100_microvolt_per_K": {"highest_power_factor_over_relaxation_time_1e10_W_per_m_K2_s": {"600 K": 8.6}, "doping_at_that_power_factor_per_cm3": {"600 K": 3e+20}, "seebeck_coefficient_at_that_power_factor_microvolt_per_K": {"600 K": 101}}, "gap_of_these_bands_eV": 2.14}, "ground_state": {"method": "r²SCAN+rVV10", "program": "dft", "energy_above_hull_meV_per_atom": 44, "magnetic_order": "none"}, "notes_on_the_results": {"notes": ["The bands are r²SCAN's, corrected by a fit to HSE06's own levels at 36 k-points. Near the edges the fit misses a point that is left out of it by about 1 meV, on average.", "The bands have a gap of 2.14 eV, against a gap of 1.83 eV in r²SCAN with spin–orbit coupling.", "The sums count the calculated bands' states within 1.2 eV of the band edges, with BoltzTraP2's limit on the Fermi function's argument (fd._FD_XMAX) set to 60. For the second set, our script finds the mean squared velocity at each energy in bins of 0.005 meV, on up to eight randomly shifted k-meshes.", "BoltzTraP2 interpolated the bands from 464 k-points that symmetry leaves distinct, and misses further points near the edges by about 1 meV. The crystal's lattice planes lie up to 16.3 Å apart, so each k-point near a band edge was put on a line of 16 across the zone, at right angles to those planes. As a check, the sums were repeated with lines of half as many, and with a Fourier series that is smoother from one line to the next, each time with other random shifts. That changes the given tables of Seebeck coefficients and conductivities by 4% or less, with a coefficient's size taken as at least 86 μV/K and at most 500.", "The undoped values hang on the gap, and the coefficient above all on the assumption that electrons and holes have the same relaxation time. At 900 K they hold only for a perfect crystal, since a real one's defects can outnumber so few carriers. At 300 and 600 K so few carriers cross the gap that they aren't given.", "The highest power factor is sought among the dopings of 10¹⁷ to 10²¹ per cm³ that give the coefficient the carriers' own sign, and leave the Fermi level within 0.5 eV of the gap. At 600 K its coefficient is under 100 μV/K in size, so the carriers' own conduction of heat would leave a poor thermoelectric."]}, "run_times": {"this_property": ["r²SCAN single point, 2 runs (10 atoms): 11 s (25 k-points) and 12 s (128 k-points) on 4 vCPUs (AMD EPYC).", "r²SCAN single point with band energies, 2 runs (10 atoms, 25 k-points): 10 s (bands at 17 k-points) and 18 s (bands at 49 k-points) on 4 vCPUs (AMD EPYC).", "r²SCAN+SOC single point with band energies, 4 runs (10 atoms, 25 k-points): from 21 s (bands at 21 k-points) to 66 s (bands at 77 k-points) on 16 vCPUs (Intel Xeon), summing to 2.6 min.", "r²SCAN+SOC single point with band energies (10 atoms, 25 k-points, bands at 6 k-points): 36 s on 4 vCPUs (Intel Xeon).", "Gaussian-process model of a hybrid's correction to the bands, 3 runs: 1 to 2 s each on 4 vCPUs (AMD EPYC), summing to 5 s.", "HSE06+SOC single point with band energies, 3 runs (10 atoms, 25 k-points, light settings): from 2.0 min to 2.7 min (both of those: bands at 9 k-points) on 32 vCPUs (Intel Xeon), summing to 7.2 min.", "r²SCAN+SOC single point with band energies, 3 runs (10 atoms, 25 k-points, bands at 107 k-points): 50 s to 2.2 min each on 16 vCPUs (Intel Xeon), summing to 5.1 min.", "BoltzTraP2, band interpolation and Boltzmann transport, 3 runs (10 atoms, 13 bands): from 17 s to 27 s (both of those: 464 irreducible k-points) on 4 vCPUs (AMD EPYC), summing to 62 s.", "Together these used 6.1 vCPU-hours."]}}